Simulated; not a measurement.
{"material": "amorphous Ge₃₂Sb₁₆Se₃₁Te₂₁", "nominal_atomic_percent": {"Ge": 32.0, "Sb": 16.0, "Se": 31.0, "Te": 21.0}, "how_its_cells_were_made": "A learned potential (a NEP) cooled 6 melts of about 100 atoms (starting temperature 1200 K) at 0.7 K/ps, under 0.3 GPa, and another, PET-MAD, annealed them. VASP, in r²SCAN+rVV10 without spin, then relaxed each glass's atoms and volume at 0 K. The melts were cooled under a load, which was chosen to bring six trial glasses near their measured densities. So fast a quench leaves more disorder than a real glass has, and the composition may really crystallise or unmix.", "cells": 6, "density": {"method": "The volume that VASP's r²SCAN+rVV10 gave after the learned potential's quench.", "known_error": "It was about 4% under the measured density in 32 chalcogenide glasses and films.", "g_per_cm3": 5.25}, "thermal_conductivity": {"method": "Calculated by the harmonic theory of Allen and Feldman, in r²SCAN+rVV10 without spin, by our plane-wave PAW DFT code. That relaxed each cell's atoms again at its volume, to 0.003 eV/Å, and found its force constants by perturbation theory, at 300 eV and Γ. They were interpolated to 4×4×4 wavevectors, with the long-ranged forces of the Born charges. Those forces are left out in cells 2 and 3, where the filled and empty levels at that k-point, which may be a defect's, lie within 0.5 eV, and the levels there are smeared by 0.05 eV. A mode's diffusivity sums its couplings to the others by the heat flux, and we gave that sum's delta function a Gaussian's standard deviation of 0.34 to 0.35 meV, which is four spacings of the lower half of the modes. The modes have Bose–Einstein statistics, and the structure is frozen at every temperature. Anharmonicity, the long free paths of sound waves, any electrons' heat and a film's interfaces are left out.", "known_error": "It usually reads low, and it failed its check on changes. For about 35 chalcogenide glasses and films at room temperature, it gave a median of about 0.75 of the measured value, and 0.6 to 1.15 for eight in ten. Most bulk selenides read about 0.7, as did Ge₂Sb₂Te₅, the best-measured film, while one laboratory's films and two Te-rich glasses mostly read high. It followed the changes among bulk Ge–Ga–Se glasses, but among like tellurides it did worse than assuming none. Other temperatures are unchecked, and many such glasses soften or crystallise below 600 K.", "numerical_tests": "In tests on about ten chalcogenide cells, another k-point moved the value at 300 K by up to 4%, and the recommended 500 eV by about 1% at most. Leaving out the Born charges' forces lowered it by 2 to 6%. VASP's force constants, with our own sum, gave 7% more in one cell. Twice the atoms moved GeSe₂'s by −1 ± 3%.", "at_300_k_w_per_m_k": 0.17, "its_standard_error_over_the_cells": 0.005, "by_cell_at_300_k_w_per_m_k": {"1": 0.168, "2": 0.168, "3": 0.164, "4": 0.165, "5": 0.193, "6": 0.163}, "thermal_diffusivity_at_300_k_mm2_per_s": 0.127, "by_temperature_w_per_m_k": {"100 K": 0.156, "150 K": 0.164, "200 K": 0.168, "250 K": 0.169, "300 K": 0.17, "400 K": 0.171, "500 K": 0.171, "600 K": 0.171}}, "minimum_thermal_conductivity": {"method": "Cahill and Pohl's formula, for comparison, with the speeds of sound from Voigt's averages of VASP's r²SCAN+rVV10 elastic constants. For those a learned potential proposed how the ions follow a strain.", "known_error": "It reads high. For about 35 chalcogenides, the value at 300 K was a median 1.3 times the measured one, and 1.1 to 2.1 for eight in ten. Such cells' Young's moduli average about 14% under the measured ones, so the speeds are probably a little low.", "longitudinal_and_transverse_speeds_km_per_s": [2.54, 1.39], "at_300_k_w_per_m_k": 0.3, "at_high_temperature_w_per_m_k": 0.31}, "thermodynamics": {"method": "Our harmonic sums over the same r²SCAN+rVV10 modes of our DFT code, at constant volume.", "known_error": "They weren't checked against measurements. They leave out anharmonicity, expansion, the glass transition and the configurational entropy.", "heat_capacity_j_per_g_k": {"100 K": 0.2, "150 K": 0.231, "200 K": 0.244, "250 K": 0.251, "300 K": 0.256, "400 K": 0.26, "500 K": 0.262, "600 K": 0.263}, "vibrational_entropy_at_300_k_j_per_k_and_mole_of_atoms": 43.9, "zero_point_energy_mev_per_atom": 22.8}, "vibrations": {"method": "Our sums over the same harmonic r²SCAN+rVV10 modes and Allen–Feldman diffusivities of our DFT code, with the cells pooled. A participation ratio is 1 where all atoms share a mode's energy equally.", "known_error": "They weren't checked against measurements. In four cells of various glasses, VASP's wavenumbers agreed within about 5 cm⁻¹ (root mean square). So small a cell describes the lowest band poorly, and overstates a localised mode's participation ratio.", "columns": ["per cent of the modes", "their mean diffusivity in mm²/s", "per cent of the conductivity at 300 K", "their mean participation ratio at Γ", "per cent of the infrared intensity at Γ, by the Born charges of cells 1, 4, 5 and 6"], "by_wavenumber_per_cm": {"0 to 20": [2.0, 0.558, 9.0, 0.29, 0.9], "20 to 40": [8.8, 0.32, 23.0, 0.45, 2.7], "40 to 60": [12.7, 0.235, 24.2, 0.48, 4.6], "60 to 80": [13.5, 0.168, 18.4, 0.47, 7.0], "80 to 100": [11.0, 0.115, 10.2, 0.41, 9.2], "100 to 120": [7.1, 0.077, 4.3, 0.3, 8.7], "120 to 140": [6.0, 0.06, 2.9, 0.22, 9.9], "140 to 160": [7.5, 0.044, 2.6, 0.2, 11.2], "160 to 180": [7.5, 0.04, 2.3, 0.19, 10.2], "180 to 200": [6.1, 0.028, 1.3, 0.13, 9.5], "200 to 220": [5.4, 0.018, 0.7, 0.1, 7.7], "220 to 240": [4.5, 0.014, 0.5, 0.08, 6.5], "240 to 260": [3.9, 0.013, 0.4, 0.08, 6.2], "260 to 280": [2.6, 0.005, 0.1, 0.05, 3.4], "280 to 300": [1.4, 0.004, 0.0, 0.04, 2.4], "300 to 320": [0.1, 0.0, 0.0, 0.02, 0.0]}}, "dielectric_response": {"method": "Perturbation theory in r²SCAN+rVV10 by our DFT code, on one shifted k-point, with the ions' part from the harmonic modes at Γ. One soft mode can dominate that part in a cell, so these are medians over cells 1, 4, 5 and 6.", "known_error": "These weren't checked against measurements, and defect levels in a quenched cell's gap can inflate them. In 99 chalcogenide cells the electronic constant was a median 6% above that of a method in VASP, and the static one 9%. In cells 1, 4, 5 and 6, the program warned that the k-points may be too few for this response.", "electronic_dielectric_constant": 15.2, "static_dielectric_constant": 33.8, "mean_born_charges_e": {"Ge": 2.16, "Sb": 2.43, "Se": -2.25, "Te": -1.81}}, "run_times": ["r²SCAN+rVV10 relaxation, perturbation theory with a field and Allen–Feldman sums in our DFT code, 4 runs (100 atoms): 1,002 to 1,248 s each on 16 vCPUs (AMD EPYC).", "r²SCAN+rVV10 relaxation, perturbation theory and Allen–Feldman sums in our DFT code, 2 runs (100 atoms): 958 to 971 s each on 16 vCPUs (AMD EPYC)."]}